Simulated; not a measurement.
{"formula": "RhClF8", "space_group": "P-1", "property": "electric field gradients and quadrupole couplings", "method": {"name": "r²SCAN+rVV10", "program": "dft", "known_error": "In our tests on 74 crystals, none a known magnet or with a U, 83 quadrupole couplings lay typically 10% from the measured ones, but small ones can be far off, and in four salts with nearly degenerate d orbitals Fe's Mössbauer splittings were mostly 1.6 to 3 times too large."}, "notes": ["The gradients are for atoms at rest. Vzz is the tensor's principal value of largest size. A coupling is the size of eQVzz/h, for the isotope's tabulated quadrupole moment Q (Stone, IAEA, INDC(NDS)-0833, 2021). A site's number counts its element's sites in the structure's order.", "The gradients are those of the magnetic state, whose order, uneven filling of the orbitals or slight distortion can give a site a gradient or an asymmetry that the structure's symmetry forbids. Where it makes a site's atoms differ, the largest is given. An NQR line leaves out the hyperfine field of that order, which would split it.", "The remaining notes are on the crystal's structure and ground state.", "Without a U, the gap in r²SCAN+rVV10 of a compound with moments on an open d shell can be several times too narrow.", "r²SCAN+rVV10 can choose the wrong magnetic order, or give one to a crystal that really has none."], "caution": "Some of these results are doubtful; see the notes after them.", "values": {"sites": {"Rh1": {"Vzz_1e21_V_per_m2": 18.5, "asymmetry": 0.75}, "Rh2": {"Vzz_1e21_V_per_m2": 17.4, "asymmetry": 0.83}, "Cl": {"Vzz_1e21_V_per_m2": -75.4, "asymmetry": 0.2, "Vzz_axis": "at 90° to its shortest bond (to F)", "isotope": "35Cl", "quadrupole_coupling_size_MHz": 149, "highest_NQR_line_MHz": 75.0}, "F1": {"Vzz_1e21_V_per_m2": 16.9, "asymmetry": 0.28}, "F2": {"Vzz_1e21_V_per_m2": 16.7, "asymmetry": 0.27}, "F3": {"Vzz_1e21_V_per_m2": 17.5, "asymmetry": 0.36}, "F4": {"Vzz_1e21_V_per_m2": 14.6, "asymmetry": 0.25}, "F5": {"Vzz_1e21_V_per_m2": 18.1, "asymmetry": 0.46}, "F6": {"Vzz_1e21_V_per_m2": 15.3, "asymmetry": 0.06}, "F7": {"Vzz_1e21_V_per_m2": 37.4, "asymmetry": 0.22}, "F8": {"Vzz_1e21_V_per_m2": 37.4, "asymmetry": 0.22}}}, "structure": {"cell": {"a": 5.287, "b": 5.377, "c": 9.739, "alpha": 80.6, "beta": 78.12, "gamma": 87.87}, "sites": [["Rh", "1a", 0, 0, 0], ["Rh", "1b", 0, 0, 0.5], ["Cl", "2i", 0.3162, 0.6133, 0.2477], ["F", "2i", 0.1083, 0.6696, 0.0712], ["F", "2i", -0.0202, 0.7357, 0.3934], ["F", "2i", 0.2178, 0.1346, 0.0968], ["F", "2i", 0.1378, 0.7782, 0.6282], ["F", "2i", 0.3281, 0.0833, 0.3894], ["F", "2i", 0.2681, 1.0165, 0.8456], ["F", "2i", 0.5358, 0.4213, 0.6229], ["F", "2i", 0.4507, 0.4937, 0.8598]], "relaxed_in": "r²SCAN+rVV10", "starting_structure": "a guess, made by putting other elements into another crystal's structure, and relaxing or resizing it with learned potentials"}, "ground_state": {"method": "r²SCAN+rVV10", "program": "dft", "energy_above_hull_meV_per_atom": 0, "magnetic_order": "antiferromagnetic"}, "notes_on_the_results": {"notes": ["By Löwdin's projections, Cl's p orbital along the axis of Vzz holds 1.98 electrons, and the two across it 0.89 each on average. These counts move charge from anions to cations, so they compare only between sites with like neighbours, and to about 0.03 electron. In our tests such counts followed large changes of a gradient, but not always those of about 10%.", "Where the asymmetry is near 1, Vzz's sign and axis say little.", "The remaining notes are on the crystal's structure and ground state.", "The crystal's relaxation moved far from the starting structure.", "The ground state leaves out spin–orbit coupling, which is strong on Rh, and can change or remove the moments, and with them the order and any gap."]}, "run_times": {"this_property": ["r²SCAN+rVV10 single point with electric field gradients (40 atoms, 96 k-points, spin-polarised): 76 s on 16 vCPUs (Intel Xeon).", "r²SCAN+rVV10 single point (40 atoms, 96 k-points, spin-polarised): 1.9 min on 16 vCPUs (Intel Xeon).", "Together these used 51 vCPU-minutes."]}}